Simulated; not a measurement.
{"formula": "RbNaB2Br8", "space_group": "R-3", "property": "effective masses", "method": {"name": "r²SCAN+rVV10 without spin–orbit coupling or phonons, as the bare bands' conductivity masses, averaged over each edge's carriers at 300 K", "program": "The DFT code and BoltzTraP2 26.3.1", "known_error": "We have no test on bands as narrow as its holes', whose masses depend strongly on the functional, and whose real carriers often hop as small polarons, while in our tests the electrons' masses of 12 semiconductors were 8% off HSE06's."}, "notes": ["A carrier's mass is the harmonic mean over directions.", "The distance to the next band is the least at one k-point, among the states within 0.1 eV of the edge.", "Spin–orbit coupling splits a degenerate valence top, and can make the holes' density-of-states mass lighter.", "The remaining notes are on the crystal's structure and ground state.", "The gap of a halide in r²SCAN+rVV10 is typically 25 to 35% too narrow, by our tests."], "values": {"electron_mass_mₑ": 1.8, "electron_masses_by_direction_mₑ": {"in the ab plane": 1.3, "along c": 8.5}, "electron_density_of_states_mass_mₑ": 3.6, "effective_density_of_conduction_states_at_300_K_per_cm3": 1.7e+20, "conduction_bottom_at": "Γ", "distance_to_the_next_conduction_band_eV": 0.0, "hole_mass_mₑ": 5.5, "hole_masses_by_direction_mₑ": {"in the ab plane": 6.4, "along c": 4.2}, "hole_density_of_states_mass_mₑ": 14, "effective_density_of_valence_states_at_300_K_per_cm3": 1.3e+21, "valence_top_at": "Γ", "distance_to_the_next_valence_band_eV": 0.0}, "structure": {"cell": {"a": 6.442, "c": 28.113}, "sites": [["Rb", "3a", 0, 0, 0], ["Na", "3b", 0, 0, 0.5], ["B", "6c", 0, 0, 0.2534], ["Br", "6c", 0, 0, 0.325], ["Br", "18f", 0.0259, 0.31, 0.7702]], "relaxed_in": "r²SCAN+rVV10", "starting_structure": "a calculated one from the Alexandria database"}, "ground_state": {"method": "r²SCAN+rVV10", "program": "dft", "energy_above_hull_meV_per_atom": 0, "magnetic_order": "none"}, "notes_on_the_results": {"notes": ["Two bands meet at the valence top, to within 5 meV."]}, "run_times": {"this_property": ["r²SCAN+rVV10 single point with band energies, 6 runs (12 atoms, 32 k-points): from 6 s (bands at 48 k-points) to 23 s (bands at 320 k-points) on 16 vCPUs (Intel Xeon), summing to 81 s.", "BoltzTraP2, band interpolation and Boltzmann transport (12 atoms, 10 bands, 578 irreducible k-points): 15 s on 4 vCPUs (AMD EPYC).", "Together these used 23 vCPU-minutes."]}}